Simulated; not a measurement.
{"formula": "LiGa", "space_group": "Fd-3m", "property": "Seebeck coefficient against doping and temperature", "of": {"carriers": "holes"}, "method": {"name": "Boltzmann equation at a constant relaxation time, on HSE06's bands with spin–orbit coupling, as our own script fitted them to its levels and r²SCAN's", "program": "The DFT code and BoltzTraP2 26.3.1", "known_error": "In our tests on five undoped semimetals at 300 K, it had the wrong sign in two, and missed the measured coefficients by 8 to 79 μV/K, while it gave another, Fe₂VAl, a false gap of about 1 eV. In later tests with the DFT code on ScAs and WSi₂, whose bands overlap by over 1 eV, it had the right signs, and missed their small coefficients by up to 7 μV/K. Our only test on a doped crystal whose bands overlap by over 0.1 eV in r²SCAN was Cu₃SbSe₄, which is really a semiconductor, and there it missed measured coefficients by up to 370 μV/K."}, "notes": ["BoltzTraP2 interpolated the bands from 668 k-points that symmetry leaves distinct, and misses further points near the edges by about 3 meV.", "Each mass is that of one parabolic band with as many holes and the same conductivity or Seebeck coefficient. Those are of the holes alone, and count the undoped crystal's own among them.", "While one sign of carrier conducts, the coefficient depends on how the relaxation time changes with energy, and not on its length. The second set of values has scattering in proportion to the density of states, which in doped crystals missed measurements by more, nearly always falling short, and sometimes had the wrong sign. Among undoped semimetals it had the measured sign in CoSi, NbP, NbAs, TaAs and ScAs, but on r²SCAN's bands not in Fe₂VAl.", "Doping only moves the Fermi level in the static crystal's bands, which is crude at 10²¹ per cm³. Phonon drag and polarons are left out, and whether the crystal can be so doped or so heated isn't calculated."], "caution": "Some of these results are doubtful; see the notes after them.", "values": {"net_doping_per_cm3": [1e+18, 1e+19, 1e+20, 1e+21], "seebeck_coefficient_microvolt_per_K": {"300 K": [-2, -1, 9, 12], "600 K": [2, 3, 13, 24], "900 K": [1, 2, 12, 36]}, "seebeck_coefficient_with_scattering_by_density_of_states_microvolt_per_K": {"300 K": [112, 112, 99, 0], "600 K": [94, 93, 82, 2], "900 K": [80, 79, 71, 6]}, "conductivity_over_relaxation_time_1e18_per_ohm_m_s": {"300 K": [75, 75, 76, 200], "600 K": [91, 91, 93, 200], "900 K": [110, 110, 110, 200]}, "undoped_seebeck_coefficient_microvolt_per_K": {"300 K": -2, "600 K": 1, "900 K": 1}, "undoped_seebeck_coefficient_with_scattering_by_density_of_states_microvolt_per_K": {"300 K": 112, "600 K": 95, "900 K": 80}, "undoped_conductivity_over_relaxation_time_1e18_per_ohm_m_s": {"300 K": 75, "600 K": 91, "900 K": 110}, "undoped_carriers_of_each_sign_per_cm3": {"300 K": 1.9e+20, "600 K": 2.4e+20, "900 K": 3.1e+20}, "fermi_level_below_the_valence_band_top_eV": {"300 K": [0.29, 0.29, 0.31, 0.72], "600 K": [0.32, 0.33, 0.35, 0.71], "900 K": [0.36, 0.36, 0.38, 0.71]}, "conductivity_mass_in_electron_masses": {"300 K": [0.086, 0.086, 0.088, 0.14], "600 K": [0.092, 0.092, 0.094, 0.14], "900 K": [0.1, 0.1, 0.1, 0.14]}, "seebeck_mass_in_electron_masses": {"300 K": [0.43, 0.43, 0.43, 0.38], "600 K": [0.42, 0.42, 0.42, 0.4], "900 K": [0.42, 0.42, 0.42, 0.42]}, "highest_power_factor_over_relaxation_time_1e10_W_per_m_K2_s": {"300 K": 6.0, "600 K": 16, "900 K": 27}, "doping_at_that_power_factor_per_cm3": {"300 K": 4e+20, "600 K": 5e+20, "900 K": 8e+20}, "seebeck_coefficient_at_that_power_factor_microvolt_per_K": {"300 K": 24, "600 K": 34, "900 K": 39}, "overlap_of_these_bands_eV": 0.33}, "structure": {"origin_choice": 2, "cell": {"a": 6.171}, "sites": [["Li", "8a", 0.125, 0.125, 0.125], ["Ga", "8b", 0.375, 0.375, 0.375]], "relaxed_in": "r²SCAN", "starting_structure": "a measured one from the Crystallography Open Database"}, "ground_state": {"method": "r²SCAN", "program": "dft", "energy_above_hull_meV_per_atom": 11, "magnetic_order": "none"}, "notes_on_the_results": {"notes": ["The bands are r²SCAN's, corrected by a fit to HSE06's own levels at 58 k-points. Near the edges the fit misses a point that is left out of it by about 6 meV, on average.", "The bands have an overlap of 0.33 eV, against an overlap of 0.38 eV in r²SCAN with spin–orbit coupling. A narrow gap or an overlap can change much with the method, and these results with it.", "Within 0.3 eV of their top, the valence bands have maxima at Γ (one valley, shared by 2 bands) and at Γ (one valley, 0.17 eV lower).", "If the real crystal has a gap, even HSE06 may leave it too narrow or closed, since the structure was relaxed without one, which can move the bonds that set it.", "The undoped crystal's own electrons and holes change the coefficient by 10 μV/K or more up to 10²⁰ per cm³ at 300 K, up to 10²⁰ at 600 K and up to 10²⁰ at 900 K, and the second set's often at heavier doping and lower temperature too. Those values, of which some even have their sign reversed, hang on the overlap, and on giving electrons and holes the same relaxation time.", "The undoped values hang on the overlap, and the coefficient above all on the assumption that electrons and holes have the same relaxation time. At 300 K the two sets disagree even in its sign, so the bands alone don't settle it.", "The highest power factor is sought among the dopings of 10¹⁷ to 10²¹ per cm³ that give the coefficient the carriers' own sign, and leave the Fermi level within 0.5 eV of the overlap. At 300, 600 and 900 K its coefficient is under 100 μV/K in size, so the carriers' own conduction of heat would leave a poor thermoelectric."]}, "run_times": {"this_property": ["r²SCAN+SOC single point with band energies, 5 runs (4 atoms, 1,024 k-points): from 7 s (bands at 10 k-points) to 9 s (bands at 57 k-points) on 4 vCPUs (Intel Xeon), summing to 38 s.", "r²SCAN+SOC single point with band energies, 3 runs (4 atoms, 1,024 k-points): from 6 s (bands at 249 k-points) to 8 s (bands at 246 k-points) on 16 vCPUs (AMD EPYC), summing to 22 s.", "Gaussian-process model of a hybrid's correction to the bands, 3 runs: 2 s each on 4 vCPUs (AMD EPYC), summing to 6 s.", "HSE06+SOC single point with band energies, 2 runs (4 atoms, 5×5×5 k-mesh, light settings): 16 s (bands at 20 k-points) and 23 s (bands at 28 k-points) on 16 vCPUs.", "BoltzTraP2, band interpolation and Boltzmann transport (4 atoms, 7 bands, 668 irreducible k-points): 37 s on 4 vCPUs (AMD EPYC).", "BoltzTraP2, band interpolation and search for valleys (4 atoms, 7 bands, 668 irreducible k-points): 40 s on 4 vCPUs (AMD EPYC).", "Together these used 24 vCPU-minutes."]}}